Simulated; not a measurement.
{"formula": "CsCo2AsBr8", "space_group": "R-3", "property": "band gap", "method": {"name": "HSE06, without phonons or spin–orbit coupling", "program": "dft", "known_error": "In our tests on 44 magnetic insulators of 3d metals, HSE06 missed the measured gap, mostly an edge of absorption, by 0.7 eV on average, and was usually too wide."}, "notes": ["HSE06's band edges were sought on its k-mesh, at points where the ground state's bands lie at or near their edges, and where its own levels pointed to a narrower gap. So a place that symmetry doesn't fix is usually taken from those bands, and is only rough.", "Excitations within a partly filled d shell can absorb light far below this gap.", "Coordinates of k are in the reciprocal axes of the conventional cell.", "The remaining notes are on the crystal's structure and ground state.", "r²SCAN+U+rVV10 can choose the wrong magnetic order, or give one to a crystal that really has none."], "structure": {"cell": {"a": 6.634, "c": 28.667}, "sites": [["Cs", "3a", 0, 0, 0], ["Co", "6c", 0, 0, 0.2448], ["As", "3b", 0, 0, 0.5], ["Br", "6c", 0, 0, 0.3265], ["Br", "18f", 0.0209, 0.3368, 0.5537]], "relaxed_in": "r²SCAN+U+rVV10 (U = 2.3 eV on Co)", "starting_structure": "a calculated one from the Alexandria database"}, "values": {"band_gap_eV": 3.26, "gap_type": "direct", "valence_top_at": "near k = (0.66, −0.33, 0.56)", "conduction_bottom_at": "near k = (0.66, −0.33, 0.56)", "least_direct_gap_eV": 3.26, "sizes_of_the_largest_moments_within_atomic_spheres_μB": {"Co": 2.58}}, "ground_state": {"method": "r²SCAN+U+rVV10", "program": "dft", "energy_above_hull_meV_per_atom": 83, "band_gap_eV": 2.43, "magnetic_order": "antiferromagnetic"}, "notes_on_the_results": {"notes": ["The valence bands are as high at the zone-boundary point k = (0, 0.5, 1), to within 0.01 eV.", "The conduction bands are as low at the zone-boundary point k = (0.5, 0, 0.5), to within 0.01 eV."]}, "run_times": {"this_property": ["HSE06 single point with band energies (12 atoms, 25 k-points, bands at 4 k-points, spin-polarised): 36 s on 16 vCPUs (AMD EPYC)."]}}